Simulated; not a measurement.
{"formula": "BaSr2F7", "space_group": "C2/m", "property": "magnetic ground state among collinear orders", "method": {"name": "r²SCAN", "program": "dft", "known_error": "On insulators without a U in our tests, it told rightly whether a magnet has a net moment or is an antiferromagnet in 124 of 135, missed measured ordered moments by 0.4 μB on average, and gave an order to 9 of 22 that really have none. Its competing phases and elements may have used any of our builds. Put on one zero, their energies agreed within 0.13 meV per atom in nine of ten, but about one magnetic run in fifty ended in another state."}, "notes": ["The moments are spins alone, and a site's is that within a sphere whose radius is about 0.4 of its atom's shortest bond.", "A label such as F1 counts that element's sites, in the structure's order.", "Where the moments lie on non-metals, the gap in r²SCAN can be far narrower than a hybrid functional's."], "caution": "Some of these results are doubtful; see the notes after them.", "structure": {"cell": {"a": 7.273, "b": 4.216, "c": 11.528, "beta": 91.97}, "sites": [["Ba", "2a", 0, 0, 0], ["Sr", "4i", 0.3498, 0, 0.3026], ["F", "2d", 0, 0.5, 0.5], ["F", "4i", 0.0117, 0, 0.2333], ["F", "4i", 0.3075, 0, 0.6391], ["F", "4i", 0.3386, 0, 0.0863]], "relaxed_in": "r²SCAN", "starting_structure": "a calculated one from the Alexandria database"}, "values": {"magnetic_order": "ferromagnetic", "kind_of_order_is_decided_in_this_method": false, "net_moment_μB_per_formula_unit": 1.0, "magnetisation_T": 0.066, "site_moments_μB": {"F1": 0.55, "F3": 0.23}, "list_of_orders": [{"order": "spins opposed in 2/3 of the F1–F1 pairs at 4.21 Å, none at 7.27 Å and none at 11.53 Å", "energy_meV_per_magnetic_atom": -0.2}, {"order": "spins opposed in 2/3 of the F1–F1 pairs at 4.21 Å, none at 7.27 Å and all at 11.53 Å", "energy_meV_per_magnetic_atom": -0.2}, {"order": "spins opposed in 2/3 of the F1–F1 pairs at 4.21 Å, all at 7.27 Å and none at 11.53 Å", "energy_meV_per_magnetic_atom": -0.1}, {"order": "parallel spins", "energy_meV_per_magnetic_atom": 0}]}, "ground_state": {"method": "r²SCAN", "program": "dft", "energy_above_hull_meV_per_atom": 66}, "notes_on_the_results": {"notes": ["By their coarse meshes of k-points, the list's energies can be several meV off.", "The lowest orders that were compared lie within 1 meV per magnetic atom of each other, so in this method the crystal would order only below about 10 K, if at all, unless other pairs of spins couple more strongly.", "The crystal's relaxation began in space group R-3m with 10 atoms in the primitive cell, and didn't keep that symmetry.", "The magnetic order is undecided, since the lowest states are too close to rank with confidence. One of them has opposed spins and no net moment, and the values are for another.", "No state is clearly lower than this one, of those found from 21 collinear starts. The list's distances and energies, per magnetic atom, are from rougher runs with fewer k-points, on one structure close to the final one. With the two compared states relaxed and with the full k-points, the best other state lies 0.2 meV per magnetic atom lower. That is so slight that parallel spins are shown by convention. The gap depends on the order: in r²SCAN and on the same k-points, another state, with opposed spins and no net moment, has a gap that is 0.09 eV wider. The list leaves out further states, from 0.0 up. The atoms that count as magnetic here are 1/7 of the F.", "Parallel spins gain 603 meV per magnetic atom by a distortion that changes the crystal's symmetry, to which an opposed order led, and the comparison allows for that."]}}